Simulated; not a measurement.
{"material": "amorphous SiO₂/largely crystalline HfO₂ with an oxide layer of 75% In and 25% La", "family": "dipole layers between amorphous silica and largely crystalline hafnia", "design": {"dopant": "La", "codopant": "In", "share": 75}, "added_cations_1e14_per_cm2": {"In": 5.44, "La": 1.81}, "method": "Learned potentials made this structure. NEP89 quenched the two films, and PET-MAD relaxed them, and then, with every mass set to 25 u, melted the middle of the stack at 5000 K, held it at 3200 K for 4.5 ps, cooled it to 1400 K in 9 ps and then to 100 K, and relaxed it. r²SCAN at 500 eV (PAW, Γ point, dipole correction) then relaxed it for up to 12 steps, towards 0.12 eV/Å. Atoms tagged 0 stayed where the potentials put them, and those tagged 2 moved as one body. The undoped stacks' and crystalline oxides' values were calculated beforehand in the DFT code, with the same PAW files. A threshold shift is the vacuum step of a blank, which is the same stack with a layer of HfO₂, less this stack's.", "check_against_measurements": "This method missed its check: for six elements, differences between mean shifts were 0.32 V off, where 0.25 was allowed and predicting no change gives 0.44. That supports a large change's direction, and not its size. The other quantities are unchecked. No measured shift was compared for In.", "limits": "There is no silicon channel, gate metal or fixed charge, and the layer was put at the interface by hand. The potentials have no explicit long-range electrostatics. PET-MAD's energies favour large dipoles more than r²SCAN's do, so it probably exaggerates differences between layers. The slab's free faces can set its gap. The melt's height is fixed by an assumed volume for each oxide, which the added thickness mostly repeats.", "note": "This is one small glass. Its step scatters from glass to glass by 0.6 to 1.2 V, depending on the layer, so only the mean of many is a prediction. A state's shares are as the DFT code divides it among the atoms, and another division would give other shares.", "zero_of_the_shifts": "The blank only adds HfO₂ to HfO₂, which should shift nothing, yet its vacuum step lies 0.26 ± 0.05 V from that of the stack with no layer, for an unknown cause. So the zero of these shifts is unsure by about that much, and those from the blank were mostly more negative than the measured ones. This layer's mean shift is negative from the blank and positive from the stack with no layer, so the calculation doesn't show which way it moves a threshold.", "threshold_shift_of_all_cells_V": {"mean": -0.252, "standard_error": 0.069, "cells": 127, "mean_from_the_stack_with_no_layer": 0.016}, "r2SCAN": {"vacuum_step_hafnia_less_silica_eV": -1.469, "slab_gap_eV": 2.907, "highest_filled_state_shares": {"O": 0.95, "Si": 0.0, "Hf": 0.04, "La": 0.0, "In": 0.0}, "lowest_empty_state_shares": {"O": 0.51, "Si": 0.03, "Hf": 0.02, "La": 0.02, "In": 0.42}, "threshold_shift_V": 0.054, "largest_force_left_eV_per_angstrom": 0.425, "dopants": {"In": {"effective_coordination_number": 4.71, "oxygen_bond_angstrom": 2.116, "share_of_its_oxygens_on_Si": 0.46, "share_of_its_oxygens_on_Hf": 0.67}, "La": {"effective_coordination_number": 5.58, "oxygen_bond_angstrom": 2.466, "share_of_its_oxygens_on_Si": 0.33, "share_of_its_oxygens_on_Hf": 0.5}}, "Si_O_Si_bridges": 41, "oxygens_on_one_Si": 14, "O_O_bonds": 0}, "structure_from_the_learned_potentials": {"cell_angstrom": [10.5, 10.5, 29.0], "elements": "O O O O O Si Si O Si Si Si O Si Si O O O Si O Si Si O O Si Si Si O O O O O Si O O O O O O O O Si O O O Si O O O O O O O O Si O O O Si Si O Si Si Si O Si O Si O O O O O Hf O O O Hf O Hf O O O O O O O Hf O O O Hf Hf O O O O Hf O O O O O O Hf Hf O Hf O Hf O O Hf O O Hf Hf O O Hf O Hf O Hf O Hf O Hf O O Hf O Hf O O Hf O O O O O O O Hf Hf O O O O La O In O In La O In In O O In O In O O", "tags": "10101100000011110010110100110001001100111010000101011100101101001011011021122222121211221221222121211111111222211122211221121112221212122121121111111111111111111111", "positions_angstrom": [[8.252, 5.838, 12.426], [6.463, 9.793, 5.23], [0.509, 7.638, 11.174], [7.145, 3.904, 5.611], [3.523, 4.182, 13.564], [9.285, 0.742, 8.961], [5.062, 9.721, 6.068], [4.737, 3.018, 6.154], [2.286, 0.317, 6.148], [1.471, 7.931, 7.416], [6.609, 5.971, 8.503], [3.157, 4.156, 7.884], [1.62, 6.424, 11.386], [7.967, 4.948, 11.103], [1.306, 8.336, 8.976], [2.683, 4.16, 16.484], [5.326, 6.929, 8.129], [5.747, 4.28, 6.346], [5.456, 9.191, 12.565], [3.699, 2.698, 7.344], [0.479, 8.977, 10.209], [6.512, 2.39, 13.695], [3.79, 0.089, 5.512], [4.29, 4.266, 16.384], [8.681, 3.822, 6.179], [6.807, 9.943, 8.497], [9.666, 9.783, 9.633], [3.733, 8.379, 14.602], [4.597, 8.189, 5.958], [6.177, 4.528, 7.896], [0.676, 4.201, 8.523], [3.935, 2.149, 10.087], [8.748, 3.639, 7.798], [8.982, 10.395, 5.291], [0.811, 5.249, 12.258], [7.963, 8.861, 12.148], [1.889, 9.407, 6.859], [8.011, 6.479, 7.782], [9.781, 2.119, 9.702], [7.664, 0.797, 8.845], [2.146, 4.33, 9.152], [4.516, 2.015, 8.562], [10.277, 7.831, 14.136], [9.978, 0.842, 7.507], [9.97, 1.032, 5.891], [5.452, 10.163, 7.607], [8.366, 7.775, 5.468], [2.536, 3.052, 10.088], [2.732, 6.909, 7.164], [1.081, 10.237, 11.051], [0.962, 0.732, 5.283], [0.684, 9.942, 16.015], [3.47, 0.68, 10.667], [4.237, 9.586, 13.595], [9.45, 2.54, 5.532], [2.49, 1.681, 7.021], [7.026, 0.787, 11.726], [7.912, 9.303, 5.809], [7.633, 2.096, 12.509], [6.432, 9.339, 9.97], [9.066, 6.73, 6.523], [6.748, 9.686, 11.553], [4.341, 6.862, 6.819], [4.889, 5.607, 5.914], [2.32, 0.421, 11.777], [9.337, 5.275, 5.841], [9.748, 3.639, 9.066], [4.923, 2.776, 11.158], [0.046, 7.358, 6.853], [2.166, 5.698, 10.02], [7.609, 3.418, 11.567], [7.828, 9.237, 7.443], [9.63, 9.478, 22.23], [4.865, 2.901, 15.8], [6.492, 8.146, 18.82], [0.243, 0.728, 21.951], [6.962, 7.727, 23.321], [5.81, 2.478, 23.76], [4.371, 2.476, 22.241], [3.002, 9.469, 23.703], [9.371, 9.326, 20.061], [0.558, 5.978, 23.766], [0.977, 7.518, 16.925], [5.811, 5.981, 23.76], [4.493, 2.386, 20.076], [6.485, 7.978, 16.201], [6.962, 4.228, 23.326], [3.001, 5.972, 23.714], [1.722, 5.402, 18.756], [0.244, 4.226, 21.954], [9.627, 2.478, 22.233], [8.25, 7.352, 19.488], [2.965, 0.726, 21.755], [5.491, 4.226, 21.944], [3.002, 2.468, 23.719], [1.609, 9.07, 19.329], [9.629, 5.978, 22.229], [9.483, 2.607, 20.093], [0.558, 2.475, 23.77], [4.843, 4.627, 17.88], [0.332, 0.711, 18.763], [1.721, 2.886, 19.736], [5.635, 0.359, 17.173], [2.002, 0.868, 19.742], [6.211, 1.447, 15.546], [8.548, 5.938, 15.339], [0.146, 9.269, 17.891], [5.492, 7.724, 21.935], [4.373, 5.974, 22.24], [2.968, 7.714, 21.755], [8.249, 2.482, 23.698], [5.623, 6.717, 17.499], [4.673, 0.525, 14.264], [4.152, 6.091, 20.14], [1.71, 7.723, 23.34], [1.709, 4.223, 23.346], [8.218, 4.228, 21.741], [0.228, 3.97, 14.882], [1.184, 5.402, 16.735], [8.218, 0.732, 21.741], [6.959, 0.728, 23.324], [3.218, 0.802, 18.301], [1.42, 8.269, 15.083], [8.249, 9.478, 23.691], [0.16, 4.226, 19.561], [8.925, 0.144, 17.55], [8.883, 0.736, 19.577], [2.966, 4.216, 21.762], [0.559, 9.476, 23.767], [4.375, 9.474, 22.232], [10.127, 4.305, 17.608], [1.711, 0.724, 23.342], [6.998, 0.298, 19.224], [0.246, 7.728, 21.946], [7.214, 9.53, 17.346], [5.811, 9.478, 23.754], [8.25, 5.982, 23.693], [4.261, 9.521, 20.095], [8.22, 7.726, 21.739], [7.593, 10.378, 15.348], [3.879, 7.568, 17.79], [5.489, 0.728, 21.939], [5.018, 0.676, 19.156], [3.193, 7.847, 19.577], [2.796, 9.822, 12.871], [9.295, 4.71, 10.182], [8.956, 8.118, 17.802], [6.894, 5.713, 10.097], [7.864, 8.037, 14.182], [1.843, 6.254, 14.957], [3.701, 6.25, 13.968], [4.881, 5.644, 15.644], [4.504, 2.439, 13.106], [9.647, 1.408, 15.453], [7.386, 5.81, 18.28], [8.185, 4.578, 16.794], [1.567, 3.624, 13.35], [2.882, 6.945, 12.23], [9.009, 1.823, 13.322], [9.863, 5.663, 13.756], [9.642, 5.941, 20.085], [3.469, 4.21, 19.501], [7.769, 2.612, 16.301], [2.175, 1.772, 12.701]]}, "structure_after_r2SCAN": {"cell_angstrom": [10.5, 10.5, 29.0], "elements": "O O O O O Si Si O Si Si Si O Si Si O O O Si O Si Si O O Si Si Si O O O O O Si O O O O O O O O Si O O O Si O O O O O O O O Si O O O Si Si O Si Si Si O Si O Si O O O O O Hf O O O Hf O Hf O O O O O O O Hf O O O Hf Hf O O O O Hf O O O O O O Hf Hf O Hf O Hf O O Hf O O Hf Hf O O Hf O Hf O Hf O Hf O Hf O O Hf O Hf O O Hf O O O O O O O Hf Hf O O O O La O In O In La O In In O O In O In O O", "tags": "10101100000011110010110100110001001100111010000101011100101101001011011021122222121211221221222121211111111222211122211221121112221212122121121111111111111111111111", "positions_angstrom": [[8.145, 5.55, 12.387], [6.463, 9.793, 5.23], [0.168, 7.348, 10.923], [7.145, 3.904, 5.611], [3.686, 4.027, 13.042], [9.279, 0.746, 8.949], [5.062, 9.721, 6.068], [4.737, 3.018, 6.154], [2.286, 0.317, 6.148], [1.471, 7.931, 7.416], [6.609, 5.971, 8.503], [3.157, 4.156, 7.884], [1.348, 6.292, 11.323], [7.888, 4.823, 10.975], [1.302, 8.328, 8.982], [3.13, 3.935, 16.409], [5.326, 6.929, 8.129], [5.747, 4.28, 6.346], [5.894, 8.93, 12.468], [3.699, 2.698, 7.344], [0.348, 8.814, 10.199], [6.77, 2.21, 13.47], [3.79, 0.089, 5.512], [4.702, 4.008, 16.043], [8.681, 3.822, 6.179], [6.807, 9.943, 8.497], [9.693, 9.813, 9.614], [4.052, 8.052, 14.228], [4.597, 8.189, 5.958], [6.177, 4.528, 7.896], [0.676, 4.201, 8.523], [3.808, 1.949, 10.028], [8.748, 3.639, 7.798], [8.982, 10.395, 5.291], [0.665, 4.949, 12.01], [8.349, 8.687, 11.855], [1.889, 9.407, 6.859], [8.011, 6.479, 7.782], [9.802, 2.116, 9.694], [7.657, 0.806, 8.823], [2.16, 4.342, 9.155], [4.516, 2.015, 8.562], [10.352, 7.13, 13.912], [9.978, 0.842, 7.507], [9.97, 1.032, 5.891], [5.452, 10.163, 7.607], [8.366, 7.775, 5.468], [2.602, 3.118, 10.167], [2.732, 6.909, 7.164], [0.992, 9.77, 11.345], [0.962, 0.732, 5.283], [0.94, 9.543, 15.378], [2.97, 0.562, 10.222], [4.573, 9.336, 13.362], [9.45, 2.54, 5.532], [2.49, 1.681, 7.021], [7.341, 0.603, 11.545], [7.912, 9.303, 5.809], [7.804, 2.007, 12.218], [6.529, 9.206, 9.899], [9.066, 6.73, 6.523], [7.076, 9.514, 11.414], [4.341, 6.862, 6.819], [4.889, 5.607, 5.914], [2.308, 0.142, 11.643], [9.337, 5.275, 5.841], [9.752, 3.625, 9.044], [4.865, 2.071, 11.192], [0.046, 7.358, 6.853], [2.202, 5.706, 10.04], [7.487, 3.267, 11.233], [7.828, 9.237, 7.443], [10.088, 9.219, 21.806], [5.094, 2.608, 15.362], [6.924, 7.905, 18.442], [0.701, 0.469, 21.527], [7.42, 7.469, 22.897], [6.268, 2.219, 23.336], [4.829, 2.217, 21.817], [3.46, 9.211, 23.279], [9.834, 9.096, 19.648], [1.016, 5.72, 23.342], [1.351, 7.247, 16.525], [6.269, 5.722, 23.336], [5.009, 2.142, 19.666], [6.846, 7.727, 15.852], [7.42, 3.97, 22.902], [3.459, 5.714, 23.29], [2.169, 5.284, 18.541], [0.702, 3.967, 21.53], [10.085, 2.219, 21.809], [8.696, 7.117, 19.128], [3.423, 0.468, 21.331], [5.949, 3.967, 21.52], [3.46, 2.21, 23.295], [2.041, 8.83, 18.832], [10.087, 5.719, 21.805], [9.972, 2.341, 19.676], [1.016, 2.216, 23.346], [5.468, 4.284, 17.465], [0.795, 0.476, 18.23], [2.209, 2.629, 19.301], [6.04, 0.057, 16.848], [2.423, 0.58, 19.289], [6.615, 1.141, 15.261], [8.461, 5.4, 15.163], [0.573, 9.013, 17.359], [5.95, 7.465, 21.511], [4.831, 5.715, 21.816], [3.426, 7.455, 21.331], [8.707, 2.223, 23.274], [6.083, 6.431, 17.162], [4.961, 0.232, 14.11], [4.653, 5.812, 19.712], [2.168, 7.464, 22.916], [2.167, 3.964, 22.922], [8.676, 3.969, 21.317], [0.543, 3.516, 14.558], [1.612, 5.2, 16.528], [8.676, 0.473, 21.317], [7.417, 0.47, 22.9], [3.695, 0.571, 17.915], [1.576, 7.769, 14.482], [8.707, 9.22, 23.267], [0.645, 3.978, 19.252], [9.37, -0.151, 17.098], [9.363, 0.477, 19.116], [3.424, 3.957, 21.338], [1.017, 9.217, 23.343], [4.833, 9.216, 21.808], [10.544, 4.111, 17.328], [2.169, 0.465, 22.918], [7.473, 0.039, 18.815], [0.704, 7.47, 21.522], [7.651, 9.249, 16.971], [6.269, 9.219, 23.33], [8.708, 5.723, 23.269], [4.664, 9.213, 19.677], [8.678, 7.467, 21.315], [7.93, 10.132, 14.942], [4.314, 7.226, 17.41], [5.947, 0.469, 21.515], [5.475, 0.379, 18.816], [3.543, 7.522, 19.154], [3.275, 9.62, 12.444], [9.247, 4.719, 10.104], [9.376, 7.853, 17.414], [6.825, 5.716, 10.095], [8.035, 7.608, 13.803], [2.204, 5.83, 14.723], [3.95, 5.995, 13.636], [5.197, 5.367, 15.248], [4.687, 2.224, 13.182], [10.077, 1.15, 14.929], [7.785, 5.547, 18.108], [8.489, 4.156, 16.754], [1.738, 3.389, 12.818], [2.357, 6.961, 12.41], [9.267, 1.956, 12.896], [9.77, 4.963, 13.665], [10.103, 5.709, 19.701], [3.965, 3.933, 19.063], [8.141, 2.247, 16.079], [2.087, 1.38, 12.69]]}, "run_times": ["melt and quench of 2 cells with the learned potential PET-MAD, 64 runs (164 atoms): 2,007 to 5,425 s each on 4 vCPUs (AMD EPYC, Intel Xeon).", "r²SCAN relaxation, 127 runs (164 atoms): 134 to 1,088 s each on 16 vCPUs (AMD EPYC, Intel Xeon).", "HSE06 single point, 4 runs (164 atoms): 428 to 749 s each on 16 vCPUs (AMD EPYC)."]}